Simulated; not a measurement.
{"formula": "UCo4Sn", "space_group": "F-43m", "property": "Bader charges", "method": {"name": "r²SCAN, with Bader's analysis of the density", "program": "our DFT code", "known_error": "In our tests on over 100 crystals, our DFT code's and VASP's mean charges of an element differed by 0.01 e in the median, and by about 0.3 e at most, in perchlorates, where our DFT code's match a calculation with all the electrons."}, "notes": ["A Bader charge is not an oxidation state: in a salt it's usually smaller, and in an alloy it also counts how the atoms share the space.", "Our own script averages the atoms' charges, and gives any maximum of the density on a bond between two like atoms of a non-metal or metalloid to those atoms.", "Electrons between the atoms, as in an electride, count as an atom's unless the density has a maximum there.", "The values leave out spin–orbit coupling.", "The remaining notes are on the crystal's structure and ground state.", "r²SCAN puts the magnetic metals Cr, Fe and Co too low in energy beside many of their compounds, so one that has been made can seem unstable, most of all where that element is among its competing phases.", "A partly filled 5f shell has several states in r²SCAN, and a calculation can end in one that is up to 0.1 eV per atom above the lowest, with another gap and another ranking of the magnetic orders. In our tests, r²SCAN's volumes for metals with moments on uranium ran from 4% too small to 7% too large.", "DFT can miss strong correlation in the 5f bands of uranium, so the real states at the Fermi level may be quite different.", "r²SCAN can give a metal moments that are too large, or that the real one lacks, and can choose the wrong order."], "caution": "The crystal's structure or ground state is in some doubt; see the notes after the results.", "structure": {"cell": {"a": 7.051}, "sites": [["U", "4a", 0, 0, 0], ["Co", "16e", 0.6255, 0.6255, 0.6255], ["Sn", "4c", 0.25, 0.25, 0.25]], "relaxed_in": "r²SCAN", "starting_structure": "a calculated one from the Materials Project"}, "values": {"mean_charges_e": {"U": 1.15, "Co": -0.28, "Sn": -0.01}, "mean_basin_volumes_Å3": {"U": 18.9, "Co": 12.6, "Sn": 18.5}}, "ground_state": {"method": "r²SCAN", "program": "our DFT code", "energy_above_hull_meV_per_atom": 98, "magnetic_order": "ferrimagnetic"}, "notes_on_the_results": {"notes": ["The remaining notes are on the crystal's structure and ground state.", "The ground state's moments on uranium are the spins alone, without the orbital moments that spin–orbit coupling brings. The real moments on uranium, and their order, may be quite different, and in many such metals they vanish."]}, "run_times": {"this_property": ["Our DFT code, r²SCAN single point with Bader charges (6 atoms, 1,024 k-points, spin-polarised): 48 s on 4 vCPUs (AMD EPYC)."]}}